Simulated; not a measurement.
{"formula": "SrAs", "space_group": "P-6m2", "property": "electronic permittivity and Born charges", "method": {"name": "HSE06 perturbation theory, with the ions held, on the structure from r²SCAN+rVV10", "program": "dft", "known_error": "In our tests of HSE06 on 19 crystals without moments, the electronic permittivity was typically 2% from the measured one, and at worst 35% too low."}, "notes": ["The indices and the reflectance, at normal incidence, hold well below the gap and above the vibrations, and the polarisability is by Clausius and Mossotti's relation. A single permittivity is a mean over directions, and the single index and the reflectance follow from the mean electronic permittivity. The principal indices are listed lowest first, and the birefringence is their spread.", "Tensors have x along a and y in the plane of a and b, and a Born tensor is that of the atom at its site's listed position, with a row for each direction of the field. An element's sites are numbered in the structure's order.", "The structure's stability wasn't tested in HSE06."], "caution": "Some of these results are doubtful; see the notes after them.", "structure": {"cell": {"a": 4.836, "c": 6.056}, "sites": [["Sr", "1a", 0, 0, 0], ["Sr", "1d", "1/3", "2/3", 0.5], ["As", "2i", "2/3", "1/3", 0.2167]], "relaxed_in": "r²SCAN+rVV10", "starting_structure": "a calculated one from the Alexandria database"}, "values": {"electronic_permittivity": 7.92, "refractive_index": 2.81, "principal_refractive_indices": [2.421, 2.421, 3.468], "birefringence": 1.046, "reflectance_below_the_gap": 0.226, "electronic_polarisability_Å3_per_formula_unit": 10.2, "electronic_permittivity_tensor": [[5.86, 0, 0], [0, 5.86, 0], [0, 0, 12.0]], "born_charges_e": [{"site": "Sr1", "mean": 1.67, "tensor": [[1.97, 0, 0], [0, 1.97, 0], [0, 0, 1.06]]}, {"site": "Sr2", "mean": 2.4, "tensor": [[2.14, 0, 0], [0, 2.14, 0], [0, 0, 2.9]]}, {"site": "As", "mean": -2.03, "tensor": [[-2.05, 0, 0], [0, -2.05, 0], [0, 0, -1.98]]}]}, "ground_state": {"method": "r²SCAN+rVV10", "program": "dft", "energy_above_hull_meV_per_atom": 31, "magnetic_order": "none"}, "notes_on_the_results": {"notes": ["The DFT code puts the error of ε∞ from its k-points at 0.19, or 2.4% of its mean, which is within the 5% that we allow.", "Where the gap without exact exchange is narrow or closed, as it is here, HSE06's electronic permittivity can be far off.", "The remaining notes are on the crystal's structure and ground state.", "The crystal lies 31 meV per atom above another structure of this formula, one from the Materials Project in space group P-62m.", "In r²SCAN+rVV10, a gap as narrow as this crystal's is often half the real one, or less."]}, "run_times": {"this_property": ["HSE06 single point (4 atoms, 100 k-points): 22 s on 16 vCPUs (Intel Xeon).", "HSE06 DFPT permittivity and Born charges with their ground state (4 atoms, 100 k-points, 2,352-point k-mesh for the field's response in a reduced basis, 3×3×3 k-mesh for the exact exchange in that response): 9.7 min on 16 vCPUs (Intel Xeon).", "Together these used 2.7 vCPU-hours."]}}